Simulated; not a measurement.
{"formula": "V2ZnAl", "space_group": "P4/mmm", "property": "magnetocrystalline anisotropy and orbital moments", "method": {"name": "r²SCAN with spin–orbit coupling, in the projected form, by second variation, summed by tetrahedra", "program": "dft", "known_error": "On 20 ferromagnetic metals in our tests, given their measured structures and orders, it had the measured easy direction for 16 and the anisotropy constant within a factor of two for 10, but another order can reverse its sign. r²SCAN has no unique form for spins that can tilt. On 60 random magnets with small cells, in the DFT code but with smearing, older PAW data and coarser k-meshes, the spin–orbit part in its multicollinear form, which we trust less, differed from the projected form's by a median of 21%, and had the other sign for 6. In the projected form, second variation came within 10% of self-consistent runs for 56 of the 58 of those that had both."}, "notes": ["In the calculated order, spins are opposed in all of the V–V pairs at 2.67 Å and in none at 3.77 Å. The real crystal's pattern can be another.", "The anisotropy is for 0 K, and includes the dipolar energy. We haven't tested the orbital moments against measurements.", "The remaining notes are on the crystal's structure and ground state.", "r²SCAN can give a metal moments that are too large, or that the real one lacks, and can choose the wrong order.", "r²SCAN's large moments on V made several metals' volumes over 5% too large in our tests."], "structure": {"cell": {"a": 2.666, "c": 8.027}, "sites": [["V", "2g", 0, 0, 0.2525], ["Zn", "1c", 0.5, 0.5, 0], ["Al", "1d", 0.5, 0.5, 0.5]], "relaxed_in": "r²SCAN", "starting_structure": "a calculated one from the Alexandria database"}, "values": {"anisotropy_constant_MJ_per_m3": 0.31, "anisotropy_energy_meV_per_magnetic_atom": 0.055, "easy_axis": "c", "direction_is_clear_of_the_k_point_error": true, "orbital_moments_μB": {"spins along c": {"V": -0.018}, "spins along a": {"V": -0.016}}}, "ground_state": {"method": "r²SCAN", "program": "dft", "energy_above_hull_meV_per_atom": 0, "magnetic_order": "antiferromagnetic"}, "notes_on_the_results": {"notes": ["Spin–orbit coupling is added to the collinear state by second variation. In r²SCAN the spin moments within atomic spheres are V ±1.68 μB.", "The easy axis is c. Spins at right angles to it, along a, cost 0.055 meV per magnetic atom more, so K = 0.307 MJ/m³, to within about 0.003 from the k-points and how they are summed.", "In meV per magnetic atom, the energy along a less that along c is made of +0.0359 from spin–orbit coupling in second variation with smearing, +0.0007 from removing the smearing and +0.0181 from the dipolar fields between the atoms (without a sample's shape). Half the change in each element's spin–orbit energy is V +0.0360, Zn −0.0011, Al +0.0012. That splits what two elements cause together equally between them, and would add up to the first part if second order were exact.", "Orbital moments are means over a site's atoms, projected on orthogonalised (Löwdin) atomic orbitals, in second variation, and positive where parallel to the atom's spin.", "The dipolar part is summed over the spin density of the run without spin–orbit coupling. It leaves out each atom's field on itself, taking an atom to be all the points that lie nearest to it. With touching spheres as the atoms, it would be +0.0209 meV per magnetic atom, in place of +0.0181.", "In its projected form, r²SCAN sees the spin density only along the direction that is being tested, so a tilt of the spins away from that direction has no exchange field.", "The finest k-mesh has 3,456 points. The directions' energies are summed on it by tetrahedra, which have no smearing but converge more slowly with the k-mesh. The density, the spin and orbital moments and the elements' shares have a Gaussian smearing of 0.1 eV. The PAW data and the cutoff, of 429 eV, are the defaults of the DFT code."]}, "run_times": {"this_property": ["r²SCAN single point (8 atoms, 432 k-points, spin-polarised): 10 s on 4 vCPUs (Intel Xeon).", "NumPy and SciPy, dipolar sum over the spin density: 3 s on 4 vCPUs (Intel Xeon).", "r²SCAN single point with force-theorem magnetic anisotropy, continued from the converged state (8 atoms, 432 k-points, 3,456-point k-mesh for the non-self-consistent bands, spin-polarised): 2.1 min on 4 vCPUs (Intel Xeon).", "Together these used 9.4 vCPU-minutes."]}}